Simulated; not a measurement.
{"formula": "Cs3Sn2(SO4)2Cl3", "space_group": "C2/m", "property": "Bader charges", "method": {"name": "r²SCAN, with Bader's analysis of the density", "program": "our DFT code", "known_error": "In our tests on over 100 crystals, our DFT code's and VASP's mean charges of an element differed by 0.01 e in the median, and by about 0.3 e at most, in perchlorates, where our DFT code's match a calculation with all the electrons."}, "notes": ["Sites are numbered by element in the order of the structure's list, and are given only where an element's atoms differ by 0.05 e or more.", "A Bader charge is not an oxidation state: in a salt it's usually smaller, and in an alloy it also counts how the atoms share the space.", "Our own script averages the atoms' charges, and gives any maximum of the density on a bond between two like atoms of a non-metal or metalloid to those atoms.", "The values leave out spin–orbit coupling.", "The remaining notes are on the crystal's structure and ground state.", "The gap in r²SCAN is typically 20 to 30% too narrow, by our tests."], "values": {"mean_charges_e": {"Cs": 0.91, "Sn": 1.4, "S": 4.05, "Cl": -0.73, "O": -1.43}, "charges_of_unlike_sites_e": {"Cl1": -0.78, "Cl2": -0.71}, "mean_basin_volumes_Å3": {"Cs": 37.6, "Sn": 26.1, "S": 3.6, "Cl": 35.0, "O": 17.1}}, "structure": {"cell": {"a": 22.462, "b": 5.24, "c": 7.326, "beta": 97}, "sites": [["Cs", "2a", 0, 0, 0], ["Cs", "4i", 0.2043, 0, 0.2422], ["Sn", "4i", 0.4171, 0, 0.4105], ["S", "4i", 0.1674, 0, 0.7339], ["Cl", "2c", 0, 0, 0.5], ["Cl", "4i", 0.4109, 0, 0.7512], ["O", "4i", 0.1219, 0, 0.8599], ["O", "4i", 0.2287, 0, 0.8274], ["O", "8j", 0.16, 0.2305, 0.6091]], "relaxed_in": "r²SCAN", "starting_structure": "a calculated one from the Open Quantum Materials Database"}, "ground_state": {"method": "r²SCAN", "program": "our DFT code", "energy_above_hull_meV_per_atom": 46, "magnetic_order": "none"}, "notes_on_the_results": {"notes": ["The basins leave out 3% of the cell, where the density is under 0.001 electrons per bohr³."]}, "run_times": {"this_property": ["Our DFT code, r²SCAN single point with Bader charges (18 atoms, 135 k-points): 24 s on 16 vCPUs (Intel Xeon)."]}}